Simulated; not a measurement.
{"series": "The slip by 1/2[1 -1 0] on (1 1 1) in L1₂ crystals", "what_changes": "the crystal", "about": "These values are gathered from the members' own records, and the series may have further members that aren't given here. A pair of members is compared in the methods that have both. The methods disagree on it if two put it in opposite orders, each by more than any stated margin, and it's otherwise too close to tell if one is within that margin. Signs are counted likewise. A percentage is null where the mean size is within the margin. Agreement between methods doesn't show that they're right.", "quantities": [{"quantity": "the highest energy on the straight path, in mJ/m²", "methods_and_checks": [{"for": ["Al3Sc", "Ni3Si", "Ni3Ga", "Cu3Pd", "Cu3Pt", "Cu3Au", "Ir3Ta", "Pt3Ti"], "about": "r²SCAN relaxed a member in our DFT code, with plane waves and PAW, and any other functional is a single point on that structure, scaled to its own volume but for HSE06 and TASK. The energy of slip hasn't been checked against measurements."}, {"for": ["Ni3Al", "Ni3Fe", "Pt3Co"], "about": "The energy of slip hasn't been checked against measurements."}], "members": [{"member": "Al3Sc", "r2SCAN": 1042.0, "PBEsol": 965.0, "RPBE": 847.0, "LDA": 1021.0}, {"member": "Ni3Al"}, {"member": "Ni3Si", "note": "r²SCAN gave atoms moments of up to 0.26 μB, though the host isn't a magnet. It tends to overstate metals' magnetism.", "r2SCAN": 1089.0, "PBEsol": 1073.0, "RPBE": 899.0, "LDA": 1111.0}, {"member": "Ni3Fe"}, {"member": "Ni3Ga", "r2SCAN": 790.0, "PBEsol": 774.0, "RPBE": 649.0, "LDA": 796.0}, {"member": "Cu3Pd", "r2SCAN": 566.0, "PBEsol": 608.0, "RPBE": 482.0, "LDA": 637.0}, {"member": "Cu3Pt", "r2SCAN": 622.0, "PBEsol": 649.0, "RPBE": 532.0, "LDA": 675.0}, {"member": "Cu3Au", "r2SCAN": 518.0, "PBEsol": 551.0, "RPBE": 428.0, "LDA": 581.0}, {"member": "Ir3Ta", "r2SCAN": 1854.0, "PBEsol": 1861.0, "RPBE": 1654.0, "LDA": 1888.0, "r2SCAN in VASP": 1856.0}, {"member": "Pt3Ti", "r2SCAN": 774.0, "PBEsol": 850.0, "RPBE": 707.0, "LDA": 869.0}, {"member": "Pt3Co"}]}, {"quantity": "the highest energy on the path that relaxes sideways, in mJ/m²", "methods_and_checks": [{"for": ["Al3Sc", "Ni3Si", "Ni3Ga", "Cu3Pd", "Cu3Pt", "Cu3Au", "Ir3Ta", "Pt3Ti"], "about": "r²SCAN relaxed a member in our DFT code, with plane waves and PAW, and any other functional is a single point on that structure, scaled to its own volume but for HSE06 and TASK. The energy of slip hasn't been checked against measurements."}, {"for": ["Ni3Al", "Ni3Fe", "Pt3Co"], "about": "The energy of slip hasn't been checked against measurements."}], "members": [{"member": "Al3Sc", "r2SCAN": 731.0, "PBEsol": 675.0, "RPBE": 593.0, "LDA": 724.0}, {"member": "Ni3Al"}, {"member": "Ni3Si", "note": "r²SCAN gave atoms moments of up to 0.26 μB, though the host isn't a magnet. It tends to overstate metals' magnetism.", "r2SCAN": 926.0, "PBEsol": 916.0, "RPBE": 781.0, "LDA": 956.0}, {"member": "Ni3Fe"}, {"member": "Ni3Ga", "r2SCAN": 467.0, "PBEsol": 441.0, "RPBE": 380.0, "LDA": 452.0}, {"member": "Cu3Pd", "r2SCAN": 264.0, "PBEsol": 275.0, "RPBE": 222.0, "LDA": 291.0}, {"member": "Cu3Pt", "r2SCAN": 321.0, "PBEsol": 313.0, "RPBE": 258.0, "LDA": 334.0}, {"member": "Cu3Au", "r2SCAN": 290.0, "PBEsol": 295.0, "RPBE": 229.0, "LDA": 318.0}, {"member": "Ir3Ta", "r2SCAN": 1480.0, "PBEsol": 1450.0, "RPBE": 1311.0, "LDA": 1478.0, "r2SCAN in VASP": 1481.0}, {"member": "Pt3Ti", "r2SCAN": 687.0, "PBEsol": 725.0, "RPBE": 617.0, "LDA": 746.0}, {"member": "Pt3Co"}]}]}